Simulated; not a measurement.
{"formula": "V3Ge", "space_group": "Pm-3n", "property": "barrier to an atom's migration", "of": {"atom": "V", "mechanism": "vacancy", "path": "the easiest that leads in all three directions"}, "method": {"name": "r²SCAN in a supercell, on paths from nudged elastic bands in the learned potential PET-OMat", "program": "The DFT code, with UPET 0.3.1 and ASE 3.30 for the paths", "known_error": ""}, "notes": ["The barrier is the least energy, above the lowest form of one isolated vacancy, at which the hops that were found join into one network in three directions. The energy to make the vacancy, its binding to other defects, and zero-point motion are left out.", "The supercell has 64 atoms and repeats every 9.5 Å, with the crystal's lattice held. The vacancy is neutral, since the crystal is a metal.", "The potential's own figures and the size corrections come from structures that the learned potential PET-OMat relaxed and DFT didn't. The potential was trained on PBE.", "Only hops between V's own sites were tried, though in an alloy a path through another element's may be lower.", "Each energy has its own size correction, for the strain between the defect and its periodic copies, which the potential finds in a cell of 256 atoms.", "Within one search, any second potential only recalculates the energies, with no atom moved, and its figures aren't given here.", "The search follows a limited number of forms and hops, and can miss a lower path.", "Fixed settings of the search for hops, unless a run says otherwise: BFGS relaxes the defect's forms to 0.015 eV/Å or for 150 steps, whichever comes first. Each hop is first relaxed halfway along, in up to 5 of the roomiest ways past the atoms in between. Only hops that may bear on a barrier, and a few more, get a band, by one of those ways. Another way gets one only if its middle lies below that band's top, so a lower way can be missed. A band starts with 5 to 9 images between its ends, and has springs of 1 eV/Å² and the improved tangent. FIRE moves it to 0.3 eV/Å or for 25 steps, and then, with its top image climbing and looser limits for the others, to 0.04 eV/Å or for 80 steps. A band that passes a resting place is split there. A top image that hasn't settled is then moved on its own, by BFGS. A hop is given up if its ends relax to other places, if over 0.12 eV/Å is left on its top image, or if an atom jumps over 2.2 Å between images. In a larger cell BFGS relaxes each form and saddle to 0.01 eV/Å or for 110 steps, with a saddle kept from moving along its unstable mode, or along its band if none is found. It counts as lost there if its fastest atom's distance to one of its 4 nearest neighbours changes by over 0.3 Å. Any band still running 120 minutes into the search is stopped, and so is any relaxation at 180 minutes.", "Fixed settings of the denser bands in PET-OMat: up to 12 hops that still have no saddle, and may decide the easiest path or the barrier that was asked for, get such bands from two starts, and keep the lower. Those have 7 to 35 images between their ends, whatever number the run has set, and springs of 5 eV/Å². FIRE moves them whole for up to 250 steps, and only then do their top images climb, by BFGS. They are given up 220 minutes into the search, and in this potential the search's other two limits on time are 180 minutes longer than usual.", "Fixed settings of DFT's correction of a hop: it takes up to 10 quasi-Newton steps, which start from the potential's force constants and move no atom over 0.2 Å. They end once the next is predicted to change the energy by under 0.02 eV, or 0.06 after the last that is allowed, and that change is added. A saddle whose first forces reach 0.15 eV/Å (rms) is also tested by a step off it, if any step is left."], "caution": "The crystal's structure or ground state is in some doubt; see the notes after the results.", "values": {"barrier_in_all_three_directions_eV": 1.83, "hops_calculated_in_DFT": [{"between": "two V sites", "length_Å": 2.9, "direction": "along ⟨211⟩", "saddle_above_the_lowest_form_eV": 1.83}], "neighbours_of_the_moving_atom": {"at_the_limiting_saddle": "3 V at 2.36 to 2.52 Å and 2 Ge at 2.43 Å", "nearest_other_atom_there": "V at 3.07 Å", "nearest_V_there_had_they_not_moved": "2.28 to 2.43 Å", "nearest_V_when_it_is_on_its_lattice_site": "2 at 2.37 Å"}, "size_correction_in_the_barrier_eV": 0.0, "by_the_learned_potential_alone": {"barrier_in_all_three_directions_eV": null, "energies_along_the_limiting_hop_without_size_correction_eV": [0.0, 0.45, 1.39, 1.74, 1.33, 0.4, 0.0], "limiting_hop_bows_by_Å": 0.1}}, "structure": {"cell": {"a": 4.736}, "sites": [["V", "6c", 0.25, 0, 0.5], ["Ge", "2a", 0, 0, 0]], "relaxed_in": "r²SCAN", "starting_structure": "a measured one from the Crystallography Open Database"}, "ground_state": {"method": "r²SCAN", "program": "dft", "energy_above_hull_meV_per_atom": 0, "magnetic_order": "ferromagnetic", "kind_of_order_is_decided_in_this_method": false}, "notes_on_the_results": {"notes": ["The supercell's net moment is 3.4 μB with the vacancy at rest, and 1.0 at the saddle, where the moving V has 1.0. Each was started from one pattern of spins, and other states of the spins or orbitals, which weren't searched, could shift the barrier.", "On the potential's vacancy and saddle, r²SCAN found forces of 0.12 eV/Å (rms). Relaxing them in r²SCAN moved atoms by up to 0.08 Å. That took 1 step for the vacancy and 1 step for the saddle.", "Of 2 candidate hops, the potential has a finished band for each. With no correction for the cell's size, it has the limiting hop's top at 1.74 eV. The lowest hop that this calculation left to the potential is one of 2.37 Å along ⟨100⟩, with its top at 0.84 eV.", "The easiest path, which crosses the crystal along ⟨100⟩, or along a like direction in a separate row, takes 0.76 eV without a size correction, by a calculation that rests partly on structures which only the potential relaxed.", "The potential's own barrier has no value, since the top of a hop that may decide the barrier changes from 0.84 to 0.68 eV between supercells of 64 and 256 atoms. Taken as they stand, its energies give 1.74 eV. PET-OMat takes no spins as input, and learned mostly from parallel ones.", "The remaining notes are on the crystal's structure and ground state.", "The magnetic order is undecided, since the lowest states are too close to rank with confidence. DFT often gives a metal weak moments that the real one lacks, so this one's may not be real."]}, "run_times": {"this_property": ["The learned potential PET-OMat, relaxations and nudged elastic bands for a vacancy's hops, then single points of the smaller cell in MACE-MPA-0 (63 atoms, at least 2 paths, minima and saddles relaxed again with 255 atoms): 75 s on 16 vCPUs (AMD EPYC).", "The learned potential PET-OMat, finite-difference Hessian to precondition DFT's steps, 2 runs (63 atoms): 37 to 57 s each on 4 vCPUs (AMD EPYC).", "r²SCAN single point, 4 runs (63 atoms, 54 k-points, spin-polarised): 4.5 to 12 min each on 16 vCPUs, summing to 32 min.", "Together these used 9.0 vCPU-hours."]}}